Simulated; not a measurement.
{"formula": "Ti4Sn2N", "space_group": "I4/mmm", "property": "relaxed structure and formation energy", "method": {"name": "r²SCAN", "program": "dft", "known_error": "On alloys and other crystals with few anions or none in our tests, it missed measured formation enthalpies by 0.05 eV per atom and volumes by 1.5% on average. Its competing phases and elements may have used any of our builds. Put on one zero, their energies agreed within 0.13 meV per atom in nine of ten, but about one magnetic run in fifty ended in another state."}, "notes": ["A learned potential took the relaxation's first steps, and DFT finished it. No distortion of lower symmetry was looked for, except any that an order of spins or orbitals brings, so the crystal may be unstable against one.", "The values with spin–orbit coupling rest on a further run, with no atom moved. All the others leave it out.", "The hull is built from a list of measured and predicted phases of these elements, in the same method. Most of those were relaxed by a learned potential and then loosely by DFT, which in a few left the potential's cell as it was.", "In our tests the cohesive energies of 22 transition metals missed by 0.4 eV per atom on average, and a compound carries its elements' errors in proportion.", "The states at the Fermi level are averaged over about 0.1 eV.", "A label such as Ti1 counts that element's sites, in the structure's order.", "The formation energy is relative to ω-Ti (lower in r²SCAN than its usual form), grey Sn and N₂ molecules.", "Our list of phases has no other structure of this formula, so none was compared."], "values": {"formation_energy_eV_per_atom": -0.815, "energy_above_hull_meV_per_atom": 58, "cohesive_energy_eV_per_atom": 5.11, "band_gap_eV": 0.0, "states_at_fermi_level_per_eV_per_atom": 0.74, "unenhanced_sommerfeld_coefficient_mJ_per_K2_per_mol_of_atoms": 1.73, "density_g_per_cm3": 6.19, "volume_Å3_per_atom": 16.99, "magnetic_order": "none", "formation_energy_with_spin_orbit_eV_per_atom": -0.816, "band_gap_with_spin_orbit_eV": 0.0, "states_at_fermi_level_with_spin_orbit_per_eV_per_atom": 0.74, "dimensions_of_bonding": 3, "is_polar": false, "nearest_neighbours_Å": {"Ti–N": 2.05, "Ti–Sn": 2.86}, "neighbours": {"Ti1": "2 N at 2.05 Å (180° apart), 8 Ti (4 at 2.89 and 4 at 2.94 Å) and 4 Sn at 2.96 Å", "Ti2": "1 N at 2.11 Å, 5 Sn (1 at 2.86 and 4 at 2.89 Å) and 4 Ti at 2.94 Å", "Sn": "9 Ti (1 at 2.86, 4 at 2.89 and 4 at 2.96 Å)", "N": "6 Ti (4 at 2.05 and 2 at 2.11 Å) [NTi₆ octahedron]"}, "lowest_mixture_of_other_formulas": [{"formula": "Ti3SnN", "space_group": "Cmcm", "share_of_atoms": 0.714, "formation_energy_eV_per_atom": -1.076, "structure_is_from": "OQMD"}, {"formula": "Ti6Sn5", "space_group": "P6_3/mmc", "share_of_atoms": 0.196, "formation_energy_eV_per_atom": -0.397, "structure_is_from": "the Materials Project"}, {"formula": "Ti2Sn3", "space_group": "Cmce", "share_of_atoms": 0.089, "formation_energy_eV_per_atom": -0.303, "structure_is_from": "the Materials Project"}], "energy_above_that_mixture_meV_per_atom": 58}, "structure": {"cell": {"a": 4.09, "c": 14.216}, "sites": [["Ti", "4c", 0, 0.5, 0], ["Ti", "4e", 0, 0, 0.1481], ["Sn", "4e", 0, 0, 0.349], ["N", "2a", 0, 0, 0]], "relaxed_in": "r²SCAN", "before_relaxation": {"source": "a calculated one from the Alexandria database", "space_group": "I4/mmm", "cell": {"a": 4.108, "c": 14.29}, "sites": [["Ti", "4c", 0, 0.5, 0], ["Ti", "4e", 0, 0, 0.1479], ["Sn", "4e", 0, 0, 0.3489], ["N", "2a", 0, 0, 0]]}}, "notes_on_the_results": {"notes": ["No lower state came from starting with parallel or opposed spins."]}, "run_times": {"relaxation_and_ground_state": ["The learned potential PET-MAD, first guess at the structure, which DFT may not use (7 atoms): 9 s on 4 vCPUs (AMD EPYC).", "r²SCAN single point, 13 runs: from 7 s (7 atoms, 72 k-points, spin-polarised) to 26 s (7 atoms, 800 k-points, spin-polarised) on 4 vCPUs (AMD EPYC), summing to 3.4 min.", "r²SCAN single point (14 atoms, 144 k-points, spin-polarised, light settings): 12 s on 16 vCPUs (AMD EPYC).", "r²SCAN relaxation (7 atoms, 400 k-points, 5 steps): 14 s on 4 vCPUs (AMD EPYC).", "r²SCAN single point with band energies (7 atoms, 400 k-points, bands at 172 k-points): 16 s on 4 vCPUs (AMD EPYC).", "r²SCAN single point with density of states (7 atoms, 147 k-points, 1,176-point k-mesh for the density of states): 10 s on 4 vCPUs (AMD EPYC).", "r²SCAN+SOC single point with density of states (7 atoms, 147 k-points, 1,176-point k-mesh for the density of states): 17 s on 16 vCPUs (AMD EPYC).", "Together these used 24 vCPU-minutes."]}}